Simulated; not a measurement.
{"formula": "K2RhO2F", "space_group": "P-3m1", "property": "relaxed structure and formation energy", "method": {"name": "r²SCAN", "program": "dft", "known_error": "On oxides and halides in our tests, it missed measured formation enthalpies by 0.07 eV per atom and volumes by 1% on average. Its competing phases and elements may have used any of our builds. Put on one zero, their energies agreed within 0.13 meV per atom in nine of ten, but about one magnetic run in fifty ended in another state."}, "notes": ["A learned potential took the relaxation's first steps, and DFT finished it. No distortion of lower symmetry was looked for, except any that an order of spins or orbitals brings, so the crystal may be unstable against one.", "The hull is built from a list of measured and predicted phases of these elements, in the same method. Most of those were relaxed by a learned potential and then loosely by DFT, which in a few left the potential's cell as it was.", "In our tests the cohesive energies of 22 transition metals missed by 0.4 eV per atom on average, and a compound carries its elements' errors in proportion.", "The formation energy is relative to bcc K, fcc Rh, O₂ molecules and F₂ molecules.", "Our list of phases has no other structure of this formula, so none was compared.", "In our tests on compounds of Rh, Ir, Pd, Pt or Au with oxygen or a halogen, the gap in r²SCAN was typically 30 to 50% narrower than HSE06's, which may itself be too wide."], "values": {"formation_energy_eV_per_atom": -1.777, "energy_above_hull_meV_per_atom": 51, "cohesive_energy_eV_per_atom": 4.06, "band_gap_eV": 1.73, "gap_is_direct": false, "least_direct_gap_eV": 2.15, "density_g_per_cm3": 4.63, "volume_Å3_per_atom": 13.89, "magnetic_order": "none", "dimensions_of_bonding": 3, "is_polar": false, "nearest_neighbours_Å": {"Rh–O": 2.1, "K–F": 2.55}, "neighbours": {"K": "3 F at 2.55 Å and 3 O at 2.65 Å [KF₃O₃ octahedron, angles 76 to 102°]", "Rh": "6 O at 2.10 Å [RhO₆ octahedron, angles 78 to 102°]", "O": "3 Rh at 2.10 Å and 3 K at 2.65 Å", "F": "6 K at 2.55 Å"}, "shortest_distances_of_other_pairs_Å": {"K–K": 3.26, "Rh–Rh": 3.26, "K–Rh": 3.37}, "lowest_mixture_of_other_formulas": [{"formula": "KRhO2", "space_group": "R-3m", "share_of_atoms": 0.667, "formation_energy_eV_per_atom": -1.278, "structure_is_by_analogy": true}, {"formula": "KF", "space_group": "Fm-3m", "share_of_atoms": 0.333, "formation_energy_eV_per_atom": -2.929, "structure_is_from": "the Materials Project"}], "energy_above_that_mixture_meV_per_atom": 51}, "structure": {"cell": {"a": 3.262, "c": 9.041}, "sites": [["K", "2d", "1/3", "2/3", 0.3096], ["Rh", "1a", 0, 0, 0], ["O", "2d", "1/3", "2/3", 0.8968], ["F", "1b", 0, 0, 0.5]], "relaxed_in": "r²SCAN", "before_relaxation": {"source": "a calculated one from the Open Quantum Materials Database", "space_group": "P-3m1", "cell": {"a": 3.278, "c": 8.802}, "sites": [["K", "2d", "1/3", "2/3", 0.3117], ["Rh", "1a", 0, 0, 0], ["O", "2d", "1/3", "2/3", 0.8947], ["F", "1b", 0, 0, 0.5]]}}, "notes_on_the_results": {"notes": ["Through its 6 O, Rh shares edges with 6 Rh. That count leaves out K and F.", "No moments survive from a start with parallel spins.", "The band gap is indirect, from a point near k = (0.08, 0, 0.4) to a point near k = (0, 0.38, 0.33). The least direct gap lies at a point near k = (0.24, 0.24, 0.47). Here k is in the reciprocal axes of the conventional cell."]}, "run_times": {"relaxation_and_ground_state": ["The learned potential PET-MAD, first guess at the structure, which DFT may not use (6 atoms): 13 s on 4 vCPUs (Intel Xeon).", "r²SCAN single point, 2 runs (6 atoms): 5 s (144 k-points, spin-polarised) and 11 s (576 k-points) on 4 vCPUs (Intel Xeon).", "r²SCAN relaxation (6 atoms, 144 k-points, 6 steps): 12 s on 4 vCPUs (Intel Xeon).", "r²SCAN single point with band energies, 2 runs (6 atoms, 144 k-points): 9 s (bands at 51 k-points) and 14 s (bands at 124 k-points) on 4 vCPUs (Intel Xeon).", "Together these used 4.3 vCPU-minutes."]}}